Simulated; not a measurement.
{"formula": "CaLaPdAg", "space_group": "F-43m", "property": "orbital make-up of the electronic states", "method": {"name": "r²SCAN, with Löwdin's projections of the states", "program": "our DFT code", "known_error": "In our tests on 61 crystals, our DFT code and VASP agreed within 0.05 eV on a centre and 1 point on a share nine times in ten, but another choice of orbitals often changes a share by 10 to 60% of itself, and typically moves a centre by 0.1 eV, or by 0.3 for an early metal's d and 0.7 for a metal's p."}, "notes": ["Our DFT code projects the states on free atoms' orbitals, made orthogonal by Löwdin's method, and our own script averages over energy, so counts and shares are approximate.", "A shell's centre is the mean energy of the middle 80% of its filled states, over all its element's atoms, and its marks are the means around their 10% and 90% points. Its count includes its share of the bonds, so a formally empty shell has one too.", "Energies are from the Fermi level, and states are counted down to −12 eV, or −17 for La 5d. A shell may have gaps between its marks, so its centre is a mean and needn't be a level. Weight in a distant band can pull a mark far out, and the centre too.", "Densities of states are of both spins, and are converged to about 5%, except beside narrow peaks and in dips. Those at the Fermi level are averaged over about 0.1 eV, so beside a steep edge they take in its tail.", "The rest of the states lies in shells that aren't named, such as most elements' outer s, or in no orbital, as between the atoms. Most metals' empty p shells aren't projected on, so their neighbours' counts and shares take in part of that weight.", "The empty d shell of Ca is projected on for the shares, and not for the counts.", "The d shells of Ca and La are wide enough to take in part of the neighbours' states, so their weight in the filled states and at the Fermi level can be too high.", "The f shell of La is empty in the free atom, so its count is mixed in from other states, and its weight in the filled states and at the Fermi level depends much on the projection."], "values": {"filled_shells": {"La 5d": {"electrons_per_atom": 2.5, "centre_eV": -1.8, "lower_mark_eV": -4.4, "upper_mark_eV": -0.2}, "La 4f": {"electrons_per_atom": 0.1, "centre_eV": -2.15, "lower_mark_eV": -4.9, "upper_mark_eV": -0.2}, "Pd 4d": {"electrons_per_atom": 9.4, "centre_eV": -2.86, "lower_mark_eV": -3.3, "upper_mark_eV": -2.4}, "Ag 4d": {"electrons_per_atom": 9.8, "centre_eV": -5.21, "lower_mark_eV": -5.3, "upper_mark_eV": -5.0}}, "states_at_the_fermi_level_per_eV_per_atom": 0.65, "mean_states_per_eV_per_atom_in_ranges_from_the_fermi_level": {"−1.5 to 0 eV": 0.4, "−0.3 to 0 eV": 0.68, "0 to 0.3 eV": 0.56, "0 to 1.5 eV": 0.71}, "shares_at_the_fermi_level_percent": {"La 5d": 50, "Ca 3d": 13, "Pd 4d": 6, "La 4f": 3, "Ag 4d": 2, "the rest": 26}, "states_at_the_fermi_level_per_eV_per_atom_of_its_element": {"Ca 3d": 0.33, "La 5d": 1.3, "La 4f": 0.087, "Pd 4d": 0.16, "Ag 4d": 0.052}}, "structure": {"cell": {"a": 7.339}, "sites": [["Ca", "4a", 0, 0, 0], ["La", "4b", 0.5, 0.5, 0.5], ["Pd", "4c", 0.25, 0.25, 0.25], ["Ag", "4d", 0.75, 0.75, 0.75]], "relaxed_in": "r²SCAN", "starting_structure": "a calculated one from the Alexandria database"}, "ground_state": {"method": "r²SCAN", "program": "our DFT code", "energy_above_hull_meV_per_atom": 66, "magnetic_order": "none"}, "notes_on_the_results": {"notes": ["Within 1.5 eV of the Fermi level the density of states, per eV and atom and averaged over about 0.1 eV, is highest (1.50) at the upper end of that range. Within 1.5 eV of the Fermi level it is lowest (0.14) at −1.00 eV."]}, "run_times": {"this_property": ["Our DFT code, r²SCAN single point with density of states, 2 runs (4 atoms, 9×9×9 k-mesh, 16×16×16 k-mesh for the density of states): 26 to 27 s each on 4 vCPUs (AMD EPYC).", "Of these, the runs added for the analysis of the shells (methods run: r²SCAN) used 1.8 vCPU-minutes.", "Of these, the runs added for the analysis of the Fermi level (methods run: r²SCAN) used 1.7 vCPU-minutes.", "A calculation may also rest on runs that weren't added for it."]}}